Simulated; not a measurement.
{"material": "amorphous SiO₂/largely crystalline HfO₂ with an oxide layer of 75% Te and 25% La", "family": "dipole layers between amorphous silica and largely crystalline hafnia", "design": {"dopant": "Te", "codopant": "La", "share": 25}, "added_cations_1e14_per_cm2": {"La": 1.81, "Te": 5.44}, "method": "Learned potentials made this structure. NEP89 quenched the two films, and PET-MAD relaxed them, and then, with every mass set to 25 u, melted the middle of the stack at 5000 K, held it at 3200 K for 4.5 ps, cooled it to 1400 K in 9 ps and then to 100 K, and relaxed it. r²SCAN at 500 eV (PAW, Γ point, dipole correction) then relaxed it for up to 12 steps, towards 0.12 eV/Å. Atoms tagged 0 stayed where the potentials put them, and those tagged 2 moved as one body. The undoped stacks' and crystalline oxides' values were calculated beforehand in the DFT code, with the same PAW files. A threshold shift is the vacuum step of a blank, which is the same stack with a layer of HfO₂, less this stack's.", "check_against_measurements": "This method missed its check: for six elements, differences between mean shifts were 0.32 V off, where 0.25 was allowed and predicting no change gives 0.44. That supports a large change's direction, and not its size. The other quantities are unchecked. No measured shift was compared for Te.", "limits": "There is no silicon channel, gate metal or fixed charge, and the layer was put at the interface by hand. The potentials have no explicit long-range electrostatics. PET-MAD's energies favour large dipoles more than r²SCAN's do, so it probably exaggerates differences between layers. The slab's free faces can set its gap. The melt's height is fixed by an assumed volume for each oxide, which the added thickness mostly repeats.", "note": "This is one small glass. Its step scatters from glass to glass by 0.6 to 1.2 V, depending on the layer, so only the mean of many is a prediction. A state's shares are as the DFT code divides it among the atoms, and another division would give other shares.", "zero_of_the_shifts": "The blank only adds HfO₂ to HfO₂, which should shift nothing, yet its vacuum step lies 0.26 ± 0.05 V from that of the stack with no layer, for an unknown cause. So the zero of these shifts is unsure by about that much, and those from the blank were mostly more negative than the measured ones.", "threshold_shift_of_all_cells_V": {"mean": -0.716, "standard_error": 0.081, "cells": 128, "mean_from_the_stack_with_no_layer": -0.451}, "r2SCAN": {"vacuum_step_hafnia_less_silica_eV": -0.083, "slab_gap_eV": 3.08, "highest_filled_state_shares": {"O": 0.75, "Si": 0.0, "Hf": 0.05, "Te": 0.2, "La": 0.0}, "lowest_empty_state_shares": {"O": 0.44, "Si": 0.04, "Hf": 0.0, "Te": 0.51, "La": 0.0}, "threshold_shift_V": -0.933, "largest_force_left_eV_per_angstrom": 0.149, "dopants": {"La": {"effective_coordination_number": 5.81, "oxygen_bond_angstrom": 2.436, "share_of_its_oxygens_on_Si": 0.18, "share_of_its_oxygens_on_Hf": 0.55}, "Te": {"effective_coordination_number": 3.38, "oxygen_bond_angstrom": 1.917, "share_of_its_oxygens_on_Si": 0.33, "share_of_its_oxygens_on_Hf": 0.48}}, "Si_O_Si_bridges": 43, "oxygens_on_one_Si": 10, "O_O_bonds": 0}, "structure_from_the_learned_potentials": {"cell_angstrom": [10.5, 10.5, 30.0], "elements": "O Si O O O Si Si Si Si O O Si O O O O Si O O O O O O Si O Si O O O O O Si O O O O Si O O Si O O Si O Si Si O O O Si Si Si Si O Si Si O Si O O O Si Si O O O O O O O O O O Hf O O O Hf Hf Hf O O O Hf O O O O Hf Hf Hf Hf O Hf Hf O O O O O Hf Hf O O O Hf Hf Hf O O O O O O O Hf O O O O O O O Hf O O Hf Hf Hf O O Hf O O O O Hf O O O O O O Hf Te Te O La O O O O Te Te O O O O O O Te O O O O Te La", "tags": "10011101111111000001100011010111011110101011100001010001110100000111000122221112212121111111212211222121222122221112111221121212211122112211221211111111111111111111111", "positions_angstrom": [[4.514, 9.296, 12.019], [4.524, 10.298, 5.825], [1.972, 4.996, 6.371], [3.214, 10.33, 9.945], [9.805, 4.301, 10.928], [3.409, 1.945, 13.674], [3.104, 3.962, 6.942], [0.541, 8.986, 11.811], [5.904, 9.212, 11.19], [1.524, 7.085, 14.646], [7.361, 3.453, 15.599], [0.205, 6.709, 13.82], [3.271, 1.153, 12.26], [4.485, 3.682, 10.561], [4.598, 0.019, 7.463], [3.506, 0.895, 5.162], [0.924, 6.164, 6.837], [7.426, 4.479, 6.218], [9.435, 8.549, 8.535], [5.462, 5.32, 12.369], [6.782, 10.441, 11.807], [1.912, 10.171, 6.767], [0.801, 6.593, 8.406], [9.848, 1.529, 6.17], [4.7, 1.235, 14.461], [8.417, 2.843, 14.574], [3.828, 8.836, 5.601], [8.35, 2.047, 11.353], [4.62, 3.964, 6.274], [9.328, 6.72, 14.698], [5.026, 6.13, 9.889], [10.371, 7.539, 9.314], [3.237, 8.404, 8.12], [3.858, 3.478, 13.229], [7.804, 1.464, 13.851], [3.258, 0.081, 16.588], [3.246, 10.192, 11.582], [7.57, 10.186, 7.419], [8.694, 3.94, 13.363], [2.565, 8.672, 6.645], [0.758, 8.438, 10.312], [9.697, 3.078, 6.576], [5.004, 3.763, 12.102], [6.506, 7.718, 11.474], [6.102, 6.187, 11.129], [2.15, 1.126, 6.045], [9.974, 0.565, 7.483], [9.91, 5.659, 6.453], [6.497, 2.114, 6.806], [4.715, 4.644, 9.272], [7.138, 0.727, 6.235], [7.206, 1.427, 12.344], [8.919, 4.444, 6.924], [8.658, 4.427, 8.543], [4.135, 9.626, 8.748], [8.768, 5.12, 10.007], [5.51, 9.285, 9.598], [10.064, 3.962, 12.502], [6.092, 4.233, 8.421], [2.019, 9.405, 12.287], [2.488, 2.455, 6.941], [8.942, 10.105, 8.301], [6.124, 3.7, 6.877], [1.508, 7.546, 6.163], [8.492, 1.073, 5.39], [7.333, 5.237, 10.71], [8.78, 0.221, 9.753], [9.322, 6.619, 10.081], [3.309, 4.565, 8.407], [6.03, 0.002, 5.289], [0.724, 1.404, 5.313], [10.398, 7.803, 12.675], [3.578, 2.582, 23.02], [5.328, 3.698, 23.301], [0.081, 5.108, 22.819], [5.322, 5.069, 24.77], [1.868, 4.367, 21.139], [7.06, 10.469, 20.696], [7.075, 5.269, 20.638], [7.081, 1.115, 24.411], [7.079, 10.358, 22.829], [0.337, 5.312, 16.557], [1.827, 10.319, 24.783], [5.315, 2.506, 19.531], [7.076, 7.832, 23.012], [5.341, 9.141, 21.156], [0.561, 6.611, 19.618], [9.911, 2.571, 15.15], [1.83, 8.107, 19.205], [3.557, 0.052, 20.731], [10.458, 5.083, 20.698], [5.272, 7.858, 19.453], [3.566, 5.109, 22.819], [8.651, 2.524, 19.255], [8.832, 3.697, 23.304], [8.825, 5.072, 24.771], [5.291, 1.145, 21.043], [5.379, 3.844, 21.166], [8.834, 10.319, 24.781], [5.329, 10.32, 24.784], [5.326, 8.95, 23.311], [0.257, 1.488, 16.589], [3.575, 10.358, 22.827], [6.955, 6.504, 18.956], [0.081, 2.582, 23.022], [3.572, 6.36, 24.405], [1.829, 3.699, 23.308], [0.128, 10.494, 20.664], [0.08, 10.36, 22.823], [0.074, 7.834, 23.015], [5.332, 2.262, 24.83], [1.821, 7.512, 24.834], [8.701, 3.894, 21.155], [3.334, 6.773, 19.549], [1.823, 9.142, 21.101], [3.58, 1.113, 24.411], [3.591, 1.453, 19.163], [5.384, 6.417, 20.943], [0.486, 5.165, 13.223], [1.831, 2.262, 24.838], [5.326, 7.51, 24.833], [5.024, 2.374, 17.123], [4.088, 5.602, 15.788], [7.073, 6.362, 24.4], [5.023, 7.778, 17.33], [7.071, 5.108, 22.815], [3.74, 5.171, 20.642], [8.826, 8.95, 23.307], [0.08, 1.111, 24.411], [2.18, 2.137, 14.638], [8.938, 1.134, 20.662], [8.769, 7.892, 19.416], [7.082, 2.583, 23.017], [8.822, 7.512, 24.832], [7.064, 9.039, 19.247], [1.788, 1.25, 20.967], [1.824, 8.95, 23.308], [3.574, 7.833, 23.021], [3.658, 9.249, 19.214], [0.543, 10.102, 15.834], [1.825, 5.07, 24.781], [8.83, 2.263, 24.838], [8.814, 9.17, 21.174], [0.074, 6.364, 24.404], [5.006, 0.71, 16.284], [5.002, 7.263, 15.546], [6.662, 6.457, 15.508], [6.05, 4.618, 17.019], [7.054, 3.835, 19.073], [9.23, 7.526, 17.428], [6.048, 2.546, 12.242], [6.897, 1.3, 19.14], [10.034, 1.378, 10.823], [2.076, 9.061, 15.613], [0.741, 1.03, 18.738], [1.952, 8.102, 17.177], [8.776, 6.406, 20.783], [1.695, 2.799, 17.16], [10.382, 3.664, 19.257], [9.071, 1.764, 17.509], [9.105, 5.958, 16.447], [10.126, 10.332, 11.96], [4.212, 4.19, 18.94], [10.457, 9.125, 19.195], [0.29, 2.519, 12.374], [1.857, 2.528, 19.197], [2.047, 4.394, 15.4]]}, "structure_after_r2SCAN": {"cell_angstrom": [10.5, 10.5, 30.0], "elements": "O Si O O O Si Si Si Si O O Si O O O O Si O O O O O O Si O Si O O O O O Si O O O O Si O O Si O O Si O Si Si O O O Si Si Si Si O Si Si O Si O O O Si Si O O O O O O O O O O Hf O O O Hf Hf Hf O O O Hf O O O O Hf Hf Hf Hf O Hf Hf O O O O O Hf Hf O O O Hf Hf Hf O O O O O O O Hf O O O O O O O Hf O O Hf Hf Hf O O Hf O O O O Hf O O O O O O Hf Te Te O La O O O O Te Te O O O O O O Te O O O O Te La", "tags": "10011101111111000001100011010111011110101011100001010001110100000111000122221112212121111111212211222121222122221112111221121212211122112211221211111111111111111111111", "positions_angstrom": [[4.43, 9.085, 11.948], [4.524, 10.298, 5.825], [1.972, 4.996, 6.371], [3.194, 10.292, 9.932], [9.627, 4.183, 11.034], [3.466, 1.774, 13.676], [3.104, 3.962, 6.942], [0.5, 8.858, 11.89], [5.849, 9.098, 11.17], [1.3, 6.741, 14.862], [7.337, 3.024, 15.825], [0.03, 6.491, 13.908], [3.39, 1.02, 12.235], [4.486, 3.594, 10.541], [4.598, 0.019, 7.463], [3.506, 0.895, 5.162], [0.924, 6.164, 6.837], [7.426, 4.479, 6.218], [9.435, 8.549, 8.535], [5.399, 5.219, 12.368], [6.675, 10.344, 11.791], [1.912, 10.171, 6.767], [0.801, 6.593, 8.406], [9.848, 1.529, 6.17], [4.75, 1.126, 14.497], [8.353, 2.462, 14.743], [3.828, 8.836, 5.601], [8.353, 1.884, 11.466], [4.62, 3.964, 6.274], [9.101, 6.59, 14.68], [4.971, 6.081, 9.916], [10.336, 7.501, 9.323], [3.237, 8.404, 8.12], [3.831, 3.317, 13.213], [7.681, 1.191, 13.9], [3.468, -0.525, 16.488], [3.221, 10.083, 11.565], [7.57, 10.186, 7.419], [8.654, 3.639, 13.599], [2.565, 8.672, 6.645], [0.701, 8.349, 10.375], [9.697, 3.078, 6.576], [4.966, 3.655, 12.106], [6.493, 7.632, 11.469], [6.042, 6.109, 11.159], [2.15, 1.126, 6.045], [9.974, 0.565, 7.483], [9.91, 5.659, 6.453], [6.497, 2.114, 6.806], [4.705, 4.6, 9.288], [7.138, 0.727, 6.235], [7.136, 1.291, 12.381], [8.919, 4.444, 6.924], [8.658, 4.427, 8.543], [4.135, 9.626, 8.748], [8.716, 5.057, 10.038], [5.5, 9.225, 9.571], [9.913, 3.777, 12.59], [6.092, 4.233, 8.421], [1.962, 9.38, 12.291], [2.488, 2.455, 6.941], [8.942, 10.105, 8.301], [6.124, 3.7, 6.877], [1.508, 7.546, 6.163], [8.492, 1.073, 5.39], [7.273, 5.182, 10.703], [8.753, 0.191, 9.758], [9.312, 6.542, 10.075], [3.309, 4.565, 8.407], [6.03, 0.002, 5.289], [0.724, 1.404, 5.313], [10.46, 7.653, 12.784], [3.412, 1.709, 23.158], [5.162, 2.826, 23.44], [-0.085, 4.236, 22.958], [5.155, 4.197, 24.909], [1.691, 3.552, 21.257], [6.886, 9.626, 20.838], [6.927, 4.414, 20.8], [6.915, 0.243, 24.549], [6.912, 9.486, 22.967], [-0.228, 4.788, 16.451], [1.661, 9.446, 24.921], [5.153, 1.681, 19.626], [6.909, 6.96, 23.15], [5.159, 8.308, 21.315], [0.296, 5.825, 19.671], [9.826, 2.018, 15.29], [1.667, 7.318, 19.318], [3.397, -0.772, 20.867], [10.293, 4.257, 20.806], [5.116, 7.029, 19.636], [3.4, 4.237, 22.958], [8.461, 1.706, 19.411], [8.665, 2.824, 23.442], [8.658, 4.199, 24.91], [5.109, 0.312, 21.155], [5.205, 2.991, 21.303], [8.667, 9.447, 24.919], [5.162, 9.447, 24.922], [5.159, 8.077, 23.45], [-0.069, 0.771, 16.753], [3.409, 9.485, 22.966], [6.868, 5.637, 19.102], [-0.086, 1.71, 23.16], [3.405, 5.488, 24.543], [1.662, 2.827, 23.446], [-0.044, 9.674, 20.824], [-0.086, 9.487, 22.962], [-0.092, 6.961, 23.153], [5.166, 1.39, 24.969], [1.654, 6.64, 24.973], [8.548, 3.035, 21.287], [3.091, 5.955, 19.766], [1.668, 8.299, 21.218], [3.413, 0.24, 24.549], [3.398, 0.654, 19.261], [5.233, 5.578, 21.07], [0.309, 4.989, 13.278], [1.665, 1.389, 24.976], [5.16, 6.637, 24.971], [5.029, 1.706, 17.302], [3.696, 4.819, 15.972], [6.907, 5.49, 24.538], [4.899, 6.615, 17.585], [6.905, 4.236, 22.954], [3.57, 4.341, 20.797], [8.66, 8.078, 23.446], [-0.086, 0.238, 24.55], [2.18, 1.787, 14.571], [8.766, 0.291, 20.801], [8.665, 7.046, 19.595], [6.916, 1.711, 23.156], [8.655, 6.64, 24.97], [6.892, 8.176, 19.428], [1.614, 0.423, 21.058], [1.658, 8.078, 23.446], [3.408, 6.96, 23.159], [3.524, 8.425, 19.351], [0.362, 9.475, 15.918], [1.659, 4.198, 24.92], [8.663, 1.39, 24.976], [8.662, 8.316, 21.305], [-0.092, 5.492, 24.543], [5.12, 0.245, 16.163], [4.502, 6.512, 15.763], [6.148, 5.849, 15.319], [5.84, 4.052, 17.273], [6.883, 3.008, 19.222], [8.962, 7.028, 17.52], [6.053, 2.474, 12.242], [6.737, 0.459, 19.295], [10.016, 1.211, 10.929], [1.948, 8.521, 15.684], [0.487, 0.268, 18.844], [1.91, 7.605, 17.285], [8.62, 5.558, 20.975], [1.448, 2.015, 17.259], [10.19, 2.866, 19.351], [8.738, 0.995, 17.592], [8.655, 5.664, 16.318], [10.007, 10.15, 12.034], [4.088, 3.43, 19.079], [10.32, 8.333, 19.345], [0.234, 2.39, 12.433], [1.683, 1.702, 19.286], [1.598, 3.739, 15.606]]}, "run_times": ["melt and quench of 2 cells with the learned potential PET-MAD, 64 runs (167 atoms): 2,096 to 5,328 s each on 4 vCPUs (AMD EPYC, Intel Xeon).", "r²SCAN relaxation, 128 runs (167 atoms): 142 to 1,165 s each on 16 vCPUs (AMD EPYC, Intel Xeon).", "HSE06 single point, 4 runs (167 atoms): 651 to 1,505 s each on 16 vCPUs (AMD EPYC, Intel Xeon)."]}